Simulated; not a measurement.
{"title": "Sn dissolved in AuAl₂", "series": ["Guests in AuAl₂, on the Al site", "Guests in AuAl₂, on the Au site", "Sn in intermetallic compounds, on a host atom's site"], "method": "Plane-wave PAW DFT in our DFT code, in a neutral periodic cell of the ideal crystal, of fixed size, at 0 K, with no zero-point energy or spin–orbit coupling. The learned potential PET-MAD-S 1.6 proposed starting structures, and gives none of the values. r²SCAN relaxed them with quicker settings: a 2×2×2 k-mesh, a smearing of 0.2 eV, coarser grids, larger cores for a host's late metals, and plane waves that fade out around 390 eV. r²SCAN's energies are single points at those structures, on a 6×6×6 mesh (interpolated from a coarser one) with that cutoff at 450 eV and a search for lower electronic and magnetic states, and are extrapolated from a smearing of 0.1 eV to none. PBEsol, RPBE and optB86b-vdW gave single points on the coarse mesh, with spin only where r²SCAN has moments and with those structures stretched to each one's own lattice, and take r²SCAN's correction for the mesh.", "definitions": "A solution energy is that of putting one guest atom in the crystal, and is positive where that costs energy. The guest comes from white (β) Sn. A removed host atom goes to a reservoir at either of two limits. Each is where the host meets that pure element (face-centred cubic Au; face-centred cubic Al) or, if that comes first, where the other element's vacancies cost nothing. Each method has its own limits, which are named as in r²SCAN. These are outer bounds, which ignore antisites, the host's other compounds and any that the guest would form. A relaxation volume is by how much the defect would swell a free crystal, from the cell's pressure. The strain energy is roughly what that swelling would take off the solution energy, and hasn't been taken off. A route's highest saddle includes the making of any vacancy, and so is its activation energy in equilibrium, along its easiest direction. Routes and sites that aren't listed aren't compared, and may be lower.", "known_errors": "These solution energies haven't been checked against measurements. In compounds, activation energies were on average 51% off the measured ones, and 9 of 10 were too high. That misses our mark for the values. In tests, a final mesh 1.6 times as dense moved 9 solution energies by 0.03 eV on average (0.9% of their size, and 0.06 eV at most). Cells of twice the size moved 15 solution energies by 0.05 eV on average (1.4% of their size, and 0.19 eV at most). VASP in our DFT code's place moved 9 solution energies by 0.01 eV on average (0.3% of their size, and 0.03 eV at most).", "host": {"name": "AuAl₂", "structure": "fluorite", "space_group": "Fm-3m (225)", "r²SCAN lattice constants, Å": [6.012, 6.012, 6.012], "r²SCAN bulk modulus, GPa": 118, "supercell": "96 sites, at least 12.02 Å from their images", "formation energy, eV per atom": {"r²SCAN": -0.48, "PBEsol": -0.45, "RPBE": -0.42, "optB86b-vdW": -0.44}, "r²SCAN mean Bader charges, e": {"Au": -3.81, "Al": 1.9}, "r²SCAN chemical potentials, in eV from the pure elements'": {"Au-rich": {"Au": 0.0, "Al": -0.73}, "Al-rich": {"Au": -1.45, "Al": 0.0}}}, "sites": {"on the Au site": {"solution energy, eV": {"against pure Au": {"r²SCAN": 1.92, "PBEsol": 2.09, "RPBE": 2.14, "optB86b-vdW": 2.12}, "Au-rich": {"r²SCAN": 1.92, "PBEsol": 2.09, "RPBE": 2.14, "optB86b-vdW": 2.12}, "Al-rich": {"r²SCAN": 0.47, "PBEsol": 0.74, "RPBE": 0.88, "optB86b-vdW": 0.8}}, "agreement": "r²SCAN, PBEsol, RPBE and optB86b-vdW put its value against pure Au from 1.92 to 2.14 eV, a spread of 11% of r²SCAN's value.", "in r²SCAN": {"guest's nearest atoms' distances, Å": {"Al": [2.79, 2.79, 2.79, 2.79, 2.79, 2.79, 2.79, 2.79]}, "guest's Bader charge, e": -2.3, "guest's Bader volume, Å³": 38.0, "guest's moment, μB": 0.0, "relaxation volume, Å³": 10.8, "those distances in the perfect crystal, Å": {"Al": [2.6, 2.6, 2.6, 2.6, 2.6, 2.6, 2.6, 2.6]}, "guest's distance from the site, Å": 0.0, "largest move of a host atom, Å": 0.19, "strain energy of the fixed cell, eV": 0.02, "atoms around the guest (x y z from it, Å)": "Al -1.61 -1.61 1.61; Al 1.61 -1.61 1.61; Al 1.61 -1.61 -1.61; Al -1.61 1.61 -1.61; Al 1.61 1.61 -1.61; Al -1.61 -1.61 -1.61; Al 1.61 1.61 1.61; Al -1.61 1.61 1.61"}}, "on the Al site": {"solution energy, eV": {"against pure Al": {"r²SCAN": 0.81, "PBEsol": 0.8, "RPBE": 0.86, "optB86b-vdW": 0.92}, "Au-rich": {"r²SCAN": 0.08, "PBEsol": 0.12, "RPBE": 0.24, "optB86b-vdW": 0.26}, "Al-rich": {"r²SCAN": 0.81, "PBEsol": 0.8, "RPBE": 0.86, "optB86b-vdW": 0.92}}, "agreement": "r²SCAN, PBEsol, RPBE and optB86b-vdW put its value against pure Al from 0.80 to 0.92 eV, a spread of 15% of r²SCAN's value.", "in r²SCAN": {"guest's nearest atoms' distances, Å": {"Au": [2.7, 2.7, 2.71, 2.71], "Al": [3.06, 3.06, 3.06, 3.06, 3.06, 3.06]}, "guest's Bader charge, e": 0.41, "guest's Bader volume, Å³": 21.5, "guest's moment, μB": 0.0, "relaxation volume, Å³": 8.2, "those distances in the perfect crystal, Å": {"Au": [2.6, 2.6, 2.6, 2.6], "Al": [3.01, 3.01, 3.01, 3.01, 3.01, 3.01]}, "guest's distance from the site, Å": 0.0, "largest move of a host atom, Å": 0.1, "strain energy of the fixed cell, eV": 0.01, "atoms around the guest (x y z from it, Å)": "Au -1.56 -1.56 1.56; Au -1.56 1.56 -1.56; Au 1.56 -1.56 -1.56; Au 1.56 1.56 1.56; Al 0.00 0.00 -3.06; Al 0.00 -3.06 0.00; Al 3.06 0.00 0.00; Al -3.06 0.00 0.00; Al 0.00 3.06 0.00; Al 0.00 0.00 3.06"}}}, "compared": {"Au-rich": {"lowest of these sites": {"r²SCAN": "Al site", "PBEsol": "Al site", "RPBE": "Al site", "optB86b-vdW": "Al site"}, "each route's highest saddle over the guest on its lowest site, eV": {"by Al vacancies": {"r²SCAN": 1.97, "PBEsol": 1.87, "RPBE": 1.39, "optB86b-vdW": 1.64}}}, "Al-rich": {"lowest of these sites": {"r²SCAN": "Au site", "PBEsol": "Au site", "RPBE": "Al site", "optB86b-vdW": "Au site"}, "each route's highest saddle over the guest on its lowest site, eV": {"by Al vacancies": {"r²SCAN": 3.04, "PBEsol": 2.6, "RPBE": 2.01, "optB86b-vdW": 2.42}}}}, "run_times": ["r²SCAN relaxation of the perfect supercell, in our DFT code (96 atoms): 43 s on 16 vCPUs (AMD EPYC).", "r²SCAN single points at the full cutoff, on the fine mesh with a search for lower electronic states, and on the coarse mesh, in our DFT code, 3 runs (96 atoms): 23 to 25 s each on one H100.", "single points in PBEsol, RPBE, optB86b-vdW, in our DFT code, 3 runs (96 atoms): 9 to 11 s each on one H100.", "relaxations of a reference crystal or molecule in each functional, in our DFT code, 8 runs (1 to 4 atoms): 5 to 54 s each on 8 vCPUs (AMD EPYC, Intel Xeon).", "a search for single sites' forms with the learned potential PET-MAD-S 1.6, which only proposes structures, 2 runs (96 atoms): 48 to 74 s each on 4 vCPUs (Intel Xeon).", "r²SCAN relaxations of one site, in our DFT code, 2 runs (96 atoms): 45 to 53 s each on 8 vCPUs (AMD EPYC 9755)."]}